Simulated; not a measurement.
{"formula": "V4Pt2CN", "space_group": "P-3m1", "property": "electric field gradients and quadrupole couplings", "method": {"name": "r²SCAN", "program": "dft", "known_error": "In our tests on 74 crystals, none a known magnet or with a U, 83 quadrupole couplings lay typically 10% from the measured ones, but small ones can be far off, and in four salts with nearly degenerate d orbitals Fe's Mössbauer splittings were mostly 1.6 to 3 times too large."}, "notes": ["The gradients are for atoms at rest. Vzz is the tensor's principal value of largest size. A coupling is the size of eQVzz/h, for the isotope's tabulated quadrupole moment Q (Stone, IAEA, INDC(NDS)-0833, 2021). A site's number counts its element's sites in the structure's order.", "Spin–orbit coupling is left out, which can move the gradients at and beside Pt. In our tests it moved some heavy elements' by next to nothing, and Bi's in Bi₂Se₃ by over half.", "The gradients are those of the magnetic state, whose order, uneven filling of the orbitals or slight distortion can give a site a gradient or an asymmetry that the structure's symmetry forbids. Where it makes a site's atoms differ, the largest is given. An NQR line leaves out the hyperfine field of that order, which would split it."], "caution": "Some of these results are doubtful; see the notes after them.", "values": {"sites": {"V1": {"Vzz_1e21_V_per_m2": 0.48, "asymmetry": 0.0, "Vzz_axis": "along c", "isotope": "51V", "quadrupole_coupling_size_MHz": 0.608, "highest_NQR_line_MHz": 0.13}, "V2": {"Vzz_1e21_V_per_m2": -0.46, "asymmetry": 0.0, "Vzz_axis": "along c", "isotope": "51V", "quadrupole_coupling_size_MHz": 0.575, "highest_NQR_line_MHz": 0.123}, "Pt": {"Vzz_1e21_V_per_m2": null}, "C": {"Vzz_1e21_V_per_m2": 0.07, "asymmetry": 0.0}, "N": {"Vzz_1e21_V_per_m2": 0.06, "asymmetry": 0.0, "isotope": "14N", "quadrupole_coupling_size_MHz": 0.028, "highest_NQR_line_MHz": 0.021}}}, "structure": {"cell": {"a": 2.88, "c": 12.966}, "sites": [["V", "2d", "1/3", "2/3", 0.0852], ["V", "2d", "1/3", "2/3", 0.4175], ["Pt", "2d", "1/3", "2/3", 0.7485], ["C", "1a", 0, 0, 0], ["N", "1b", 0, 0, 0.5]], "relaxed_in": "r²SCAN", "starting_structure": "a calculated one, made by putting other elements into a structure from the Materials Project or the Crystallography Open Database and relaxing it with the learned potential PET-OMat"}, "ground_state": {"method": "r²SCAN", "program": "dft", "energy_above_hull_meV_per_atom": 46, "magnetic_order": "antiferromagnetic", "kind_of_order_is_decided_in_this_method": false}, "notes_on_the_results": {"notes": ["In 10²¹ V/m², Vzz comes out as −2.5 (asymmetry 0.00) at Pt. That isn't given as a value, since it's what is left of large parts that cancel, on which our codes have disagreed.", "By Löwdin's projections, V1's d orbitals hold 3.87 electrons, and dxy + dx²−y² − (dxz + dyz)/2 − dz² is +0.08, with z along the axis of Vzz; V2's d orbitals hold 3.86 electrons, and dxy + dx²−y² − (dxz + dyz)/2 − dz² is +0.02, with z along the axis of Vzz. These counts move charge from anions to cations, so they compare only between sites with like neighbours, and to about 0.03 electron. A positive imbalance makes Vzz more positive, but uneven p orbitals, which aren't counted, often outweigh it.", "At C and N, a coarser mesh of k-points may change the gradient by up to a quarter, or by 0.04 × 10²¹ V/m² where it is small.", "The remaining notes are on the crystal's structure and ground state.", "The magnetic order is undecided, since the lowest states are too close to rank with confidence. DFT often gives a metal weak moments that the real one lacks, so this one's may not be real."]}, "run_times": {"this_property": ["r²SCAN single point with electric field gradients, 2 runs (8 atoms, spin-polarised): 66 s (2,420 k-points) and 2.4 min (4,500 k-points) on 16 vCPUs (AMD EPYC).", "r²SCAN single point (8 atoms, 972 k-points, spin-polarised): 1.7 min on 4 vCPUs (AMD EPYC).", "Together these used 63 vCPU-minutes."]}}